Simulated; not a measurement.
{"step": "Rh(EtCp)(cod)* + O* → Rh(cod)* + cyclo[C(CH2CH3)CH(O)CHCHCH]*", "abbreviations": {"EtCp": "ethylcyclopentadienyl, C7H9", "cod": "1,5-cyclooctadiene, C8H12"}, "face": "Rh(100)", "about": "Part of a network of reactions for the thermal atomic layer deposition of Rh on itself. The slab was cut from the crystal at rev-vdW-DF2's lattice (a = 3.811 Å), and is 7.6 Å thick, with its lowest 60% of atoms held. In rev-vdW-DF2 its surface energy is 14% above that of the lowest face that was tried, (111). In rev-vdW-DF2's tests of this slab with Cl, CO and an adatom, a finer k-mesh than the energies' moved an energy of adsorption by up to 0.01 eV (0.6%), a wider cell (where the site was the same) by 0.007 eV (0.4%), and more held layers by 0.02 eV (1.1%), where the percentages are of those energies' mean size.", "method": "Plane-wave PAW DFT in our DFT code. rev-vdW-DF2 made the structures and vibrations, from starts that learned potentials proposed, and r²SCAN+rVV10, optB88-vdW and RPBE are single points on those structures. optB88-vdW is close kin to rev-vdW-DF2, so their agreement shows little, and RPBE has no dispersion, so it binds large fragments too weakly. A star marks what is adsorbed. Each fragment is alone in its cell on a clean face, where a film that grows is crowded and rough. Energies are electronic, with no zero-point energy unless they say so. The slab is Rh125, with its lowest 75 atoms held, in a cell of 1.82 nm² by 30 Å, with a dipole correction. Its k-mesh is 2×2 shifted for structures and 3×3 shifted for energies, which are extrapolated from a Gaussian smearing of 0.2 eV. Each energy had a search for lower electronic states. rev-vdW-DF2's also tested for a magnet, and the other methods have spin only where it found one. Wavenumbers are with the slab held still, so by the reduced mass the stretch of a bond to one of its atoms is too low, by up to about half where that atom is much the lighter. Reactants and products are each at their lowest found, and apart, from runs that aren't among those timed here. For a metal complex that any cycle doses, a whole silane, H2, O2, O3 and N2O, that is only among the forms in which it lands from the gas. Atoms count as bonded within 1.22 times the sum of their covalent radii plus 0.1 Å, and hollows of different stacking aren't told apart.", "search": "The learned potential PET-MAD began 64 scans, and refined the lowest. Another learned potential climbed from 32 copies of the lowest tops. DFT tried 4 of the lowest paths, and a lower one may exist. Moves between sites and conformers are taken to be faster than the step. One calculator jumped between all these structures, which is the likely cause of any warning on its trajectory's energy.", "known_errors": ["Against 15 barriers of small molecules on Ru, Rh, Ir and NiAl, derived from measurements (three are those of functionals that match molecular beams, one of them RPBE), the mean absolute error was 0.41 eV (46% of the mean size) in rev-vdW-DF2, 0.50 (55%) in r²SCAN+rVV10, 0.35 (39%) in optB88-vdW and 0.16 (18%) in RPBE. On average rev-vdW-DF2 put the 7 from the gas 0.56 eV (77%) too low, the 5 splittings on the surface 0.29 eV (31%) too low and the 3 recombinations 0.28 eV (22%) too high. In rev-vdW-DF2, 29 differences between them of over 0.2 eV (0.87 on average) were 58% off, and 86% had the right sign. So rev-vdW-DF2 missed our pass mark (0.2 eV and 25%, with differences under 50% off and 85% right in sign). RPBE met it. Trends between faces are barely tested. No measured case had a halogen, a precursor or a large ligand, or was on Mo or a silicide.", "In all 26 whole reactions that were checked against tabulated enthalpies (of metal halides, carbonyls and RuO₄), all four methods put the way from the gaseous precursor to the film too far uphill, by a mean 1.6 to 1.9 eV a molecule (47% to 57% of the mean size). Their spread doesn't show this error, and how it's shared among the steps is unknown.", "A random 162 steps were searched again on PET-MAD alone, about three times as hard and from another seed. In rev-vdW-DF2 its top was over 0.1 eV lower (about 14% of a typical barrier) in 24, and that much higher in 11. Only 10 of the lower ones were converged saddles that lead to the products, and those were at most 0.5 eV lower.", "As a test of the program alone, VASP made r²SCAN+rVV10 single points on the same structures for 1099 steps of smaller fragments without spin. Its barriers differed from our DFT code's by a mean 0.004 eV (0.6% of their mean size), and by at most 0.03."], "outcome": "On the lowest proposed path DFT couldn't converge this step's saddle, so the barrier is only an estimate, which may be too high or too low. The top is no stationary point: DFT relaxed it with its reacting coordinates held where PET-MAD's path was highest, and with springs on any other bond within the adsorbate that was about to part. Its distances from the slab were held too, as a first relaxation slid away from that point or was otherwise unsound. ", "reaction_energy_eV": {"rev-vdW-DF2": -1.83, "r²SCAN+rVV10": -1.95, "optB88-vdW": -1.85, "RPBE": -1.31, "range": "0.64 eV, 37% of their mean size (0.12 eV without RPBE)", "signs": "agree"}, "in_rev-vdW-DF2": {"apart": {"Rh(EtCp)(cod)*": "C to 1 Rh (×4)", "O*": "O to 4 Rh", "Rh(cod)*": "Rh to 4 Rh", "cyclo[C(CH2CH3)CH(O)CHCHCH]*": "C to 1 Rh (×4); O to 2 Rh"}, "at_the_top": {"bonds_to_the_slab_Å": {"C9–Rh(s)": [2.12], "C10–Rh(s)": [2.11], "C12–Rh(s)": [2.39, 2.4], "C14–Rh(s)": [2.14], "C16–Rh(s)": [2.13], "O38–Rh(s)": [2.12, 2.13, 2.16, 2.17]}, "own_bonds_Å": {"C2–C6": 1.52, "C6–C9": 1.53, "C9–C10": 1.49, "C10–C12": 1.47, "C12–C14": 1.47, "C9–C16": 1.49, "C14–C16": 1.48, "Rh1–C18": 2.07, "Rh1–C20": 2.08, "C18–C20": 1.43, "C20–C22": 1.52, "C22–C25": 1.54, "Rh1–C28": 2.11, "C25–C28": 1.51, "Rh1–C30": 2.12, "C28–C30": 1.42, "C30–C32": 1.52, "C18–C35": 1.51, "C32–C35": 1.54}, "bader_charge_e": -0.74, "bader_charges_e": {"Rh1": 0.42, "C2": 0.02, "C6": 0.05, "C9": -0.08, "C10": -0.11, "C12": -0.19, "C14": -0.16, "C16": -0.13, "C18": -0.06, "C20": -0.08, "C22": 0.05, "C25": 0.06, "C28": -0.07, "C30": -0.06, "C32": 0.05, "C35": 0.05, "O38": -0.83}, "work_function_eV": {"clean": 5.37, "with_it": 3.82}, "d_band_centre_of_the_bonded_atoms_when_clean_eV": -1.69, "largest_move_of_a_slab_atom_Å": 0.11}}, "notes": ["Rh(EtCp)(cod)* is taken as it lands from the gas, with no full bond from its Rh to the slab. A form with one may be much lower, and may be the one in which it lands on another face.", "Whatever has over nine atoms other than H is in a wider cell than the rest. Each energy is taken against its own cell's clean slab."], "run_times": ["a search for a fragment's poses with the learned potential PET-MAD (162 atoms): 2,110 s on 16 vCPUs (AMD EPYC).", "a search for a step's saddles with the learned potential PET-MAD (163 atoms): 10,507 s on 16 vCPUs (AMD EPYC).", "rev-vdW-DF2 search for a saddle and its ends in our DFT code, with the learned potential PET-MAD choosing the steps (163 atoms): 10,110 s on 16 vCPUs (AMD EPYC).", "rev-vdW-DF2 relaxation of a slab in our DFT code (125 atoms): 209 s on 16 vCPUs (Intel Xeon).", "a run of our DFT code that needed more memory, 2 runs (125 to 163 atoms): 249 to 385 s each on 16 vCPUs (AMD EPYC).", "rev-vdW-DF2 single point on a slab in our DFT code, with a search for lower electronic states, 2 runs (125 to 163 atoms): 730 to 1,079 s each on 32 vCPUs (AMD EPYC, Intel Xeon).", "r²SCAN+rVV10 single point on a slab in our DFT code, with a search for lower electronic states, 2 runs (125 to 163 atoms): 579 to 852 s each on 16 vCPUs (AMD EPYC, Intel Xeon).", "optB88-vdW single point on a slab in our DFT code, with a search for lower electronic states, 2 runs (125 to 163 atoms): 173 to 266 s each on 16 vCPUs (AMD EPYC).", "RPBE single point on a slab in our DFT code, with a search for lower electronic states, 2 runs (125 to 163 atoms): 144 to 215 s each on 16 vCPUs (AMD EPYC).", "rev-vdW-DF2 single point on a slab in our DFT code, with a search for lower electronic states (125 atoms): 90 s on 16 vCPUs (AMD EPYC).", "searches for saddles and their ends with a learned potential, and not DFT (163 atoms): 31 s on one shared H100.", "rev-vdW-DF2 relaxation of a held top in our DFT code, with the learned potential PET-MAD choosing the steps (163 atoms): 278 s on 16 vCPUs (AMD EPYC).", "rev-vdW-DF2 force constants of an adsorbate by finite differences in our DFT code, 7 runs (163 atoms): 1,881 to 5,376 s each on 16 vCPUs (AMD EPYC, Intel Xeon)."]}